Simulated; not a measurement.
{"formula": "Na2Li2ZrO4", "space_group": "C2/m", "property": "effective masses", "method": {"name": "r²SCAN without spin–orbit coupling or phonons, as the bare bands' conductivity masses, averaged over each edge's carriers at 300 K", "program": "The DFT code and BoltzTraP2 26.3.1", "known_error": "In our tests against HSE06 with spin–orbit coupling, r²SCAN's mean masses were 8% off for the electrons of 12 semiconductors and 13% off for the holes of nine, which were mostly too light."}, "notes": ["A carrier's mass is the harmonic mean over directions.", "The distance to the next band is the least at one k-point, among the states within 0.1 eV of the edge.", "Values are capped at 50 mₑ. A heavier mass is only rough, and the interpolation's noise can make it far too light.", "The remaining notes are on the crystal's structure and ground state.", "The gap in r²SCAN is typically 20 to 30% too narrow, by our tests."], "structure": {"cell": {"a": 10.953, "b": 3.225, "c": 7.765, "beta": 127.8}, "sites": [["Na", "4i", 0.1743, 0, 0.7812], ["Li", "4i", 0.3428, 0, 0.6162], ["Zr", "2a", 0, 0, 0], ["O", "4i", 0.2158, 0, 0.3043], ["O", "4i", 0.4376, 0, 0.1148]], "relaxed_in": "r²SCAN", "starting_structure": "a calculated one from the Alexandria database"}, "values": {"electron_mass_mₑ": 0.69, "electron_masses_by_direction_mₑ": {"at 16° from a": 0.59, "at 16° from the normal to the ab plane": 0.69, "along b": 0.83}, "electron_density_of_states_mass_mₑ": 0.67, "effective_density_of_conduction_states_at_300_K_per_cm3": 1.4e+19, "conduction_bottom_at": "Γ", "distance_to_the_next_conduction_band_eV": 0.41, "hole_mass_mₑ": 2.5, "hole_masses_by_direction_mₑ": {"along b": 1.3, "at 7° from the normal to the ab plane": 2.6, "at 7° from a": "over 50"}, "hole_density_of_states_mass_mₑ": 4.9, "effective_density_of_valence_states_at_300_K_per_cm3": 2.7e+20, "valence_top_at": "Γ", "distance_to_the_next_valence_band_eV": 0.03}, "ground_state": {"method": "r²SCAN", "program": "dft", "energy_above_hull_meV_per_atom": 30, "magnetic_order": "none"}, "notes_on_the_results": {"notes": ["Holes, whose edge lies at Γ: 1.26 mₑ along b, 2.62 at 7° from the normal to the ab plane and 92 at 7° from a, with a harmonic mean of 2.53. Their density-of-states mass, with all bands and valleys, is 4.86 mₑ. At the edge's own wavevector, the next band lies 0.12 eV lower. Among the states within 0.1 eV of the edge, that vertical distance falls to about 0.03 eV."]}, "run_times": {"this_property": ["r²SCAN single point with band energies (9 atoms, 108 k-points, bands at 148 k-points): 16 s on 4 vCPUs (Intel Xeon).", "r²SCAN single point with band energies, 4 runs (9 atoms, 108 k-points): from 5 s (bands at 320 k-points) to 11 s (bands at 258 k-points) on 16 vCPUs, summing to 29 s.", "BoltzTraP2, band interpolation and Boltzmann transport (9 atoms, 5 bands, 670 irreducible k-points): 12 s on 4 vCPUs (AMD EPYC).", "Together these used 9.6 vCPU-minutes."]}}